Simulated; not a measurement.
{"formula": "MgTi4(PO4)6", "space_group": "R-3", "property": "relaxed structure and formation energy", "method": {"name": "r²SCAN", "program": "dft", "known_error": "On oxides and halides in our tests, it missed measured formation enthalpies by 0.07 eV per atom and volumes by 1% on average. Its competing phases and elements may have used any of our builds. Put on one zero, their energies agreed within 0.13 meV per atom in nine of ten, but about one magnetic run in fifty ended in another state."}, "notes": ["A learned potential took the relaxation's first steps, and DFT finished it. No distortion of lower symmetry was looked for, except any that an order of spins or orbitals brings, so the crystal may be unstable against one.", "The hull is built from a list of measured and predicted phases of these elements, in the same method. Most of those were relaxed by a learned potential and then loosely by DFT, which in a few left the potential's cell as it was.", "In our tests the cohesive energies of 22 transition metals missed by 0.4 eV per atom on average, and a compound carries its elements' errors in proportion.", "A label such as Ti1 counts that element's sites, in the structure's order.", "Our list of phases has no other structure of this formula, so none was compared.", "The relaxed crystal is itself among the listed phases, one from the Materials Project.", "In a wide-gap oxide of Ti, V, Nb, Ta, Mo or W, the gap in r²SCAN is typically 0 to 15% below the measured edge of absorption, by our tests."], "structure": {"cell": {"a": 8.577, "c": 20.561}, "sites": [["Mg", "3a", 0, 0, 0], ["Ti", "6c", 0, 0, 0.146], ["Ti", "6c", 0, 0, 0.3687], ["P", "18f", 0.008, 0.2925, 0.7461], ["O", "18f", 0.0124, 0.1922, 0.8081], ["O", "18f", 0.0091, 0.1904, 0.6865], ["O", "18f", 0.0218, 0.1964, 0.4191], ["O", "18f", 0.0276, 0.8433, 0.9241]], "relaxed_in": "r²SCAN", "before_relaxation": {"source": "a calculated one from the Materials Project", "space_group": "R-3", "cell": {"a": 8.655, "c": 20.926}, "sites": [["Mg", "3a", 0, 0, 0], ["Ti", "6c", 0, 0, 0.1468], ["Ti", "6c", 0, 0, 0.3667], ["P", "18f", 0.009, 0.2933, 0.7462], ["O", "18f", 0.01, 0.1927, 0.8081], ["O", "18f", 0.0143, 0.1914, 0.6879], ["O", "18f", 0.0217, 0.1971, 0.4163], ["O", "18f", 0.0272, 0.8438, 0.9234]]}}, "values": {"formation_energy_eV_per_atom": -2.796, "energy_above_hull_meV_per_atom": 0, "cohesive_energy_eV_per_atom": 5.91, "band_gap_eV": 3.02, "gap_is_direct": true, "least_direct_gap_eV": 3.02, "density_g_per_cm3": 2.99, "volume_Å3_per_atom": 12.48, "magnetic_order": "none", "dimensions_of_bonding": 3, "is_polar": false, "nearest_neighbours_Å": {"P–O": 1.51, "Ti–O": 1.86, "Mg–O": 2.15}, "neighbours": {"Mg": "6 O at 2.15 Å", "Ti1": "6 O (3 at 1.86 and 3 at 2.06 Å) [TiO₆ octahedron, uneven bonds, angles 77 to 99°]", "Ti2": "6 O (3 at 1.91 and 3 at 1.96 Å) [TiO₆ octahedron, angles 86 to 93°]", "P": "4 O (1 at 1.51, 1 at 1.52 and 2 at 1.55 Å)", "O1, O2 and O3": "1 P at 1.51 to 1.55 Å and 1 Ti at 1.86 to 1.96 Å (P–O–Ti 142 to 161°)", "O4": "1 P at 1.55 Å, 1 Ti at 2.06 Å and 1 Mg at 2.15 Å"}, "shortest_distances_of_other_pairs_Å": {"Mg–Ti": 3.0}, "lowest_mixture_of_other_formulas": [{"formula": "TiP2O7", "space_group": "P2_1/c", "share_of_atoms": 0.571, "formation_energy_eV_per_atom": -2.691, "structure_is_by_analogy": true}, {"formula": "MgTi2O2(PO4)2", "space_group": "P2_1/c", "share_of_atoms": 0.429, "formation_energy_eV_per_atom": -2.928, "structure_is_from": "the Materials Project"}], "energy_above_that_mixture_meV_per_atom": -3}, "notes_on_the_results": {"notes": ["Through its 6 O, Mg shares faces with 2 Ti, and corners with 6 P. Through its 6 O, Ti1 shares a face with 1 Mg, and corners with 6 P. Through its 6 O, Ti2 shares corners with 6 P. Through its 4 O, P shares corners with 1 Mg and 4 Ti.", "The formation energy is relative to hcp Mg, ω-Ti (lower in r²SCAN than its usual form), black P (measured enthalpies usually start from red P or else from white P, which lies higher) and O₂ molecules.", "No moments survive from a start with parallel spins.", "The band gap is direct, at Γ. The conduction bands are as low at a point near k = (0, 0, 0.6), to within 0.01 eV. Here k is in the reciprocal axes of the conventional cell."]}, "run_times": {"relaxation_and_ground_state": ["The learned potential PET-MAD, first guess at the structure, which DFT may not use (35 atoms): 17 s on 4 vCPUs (AMD EPYC).", "r²SCAN single point, 2 runs (35 atoms): 7 s (3×3×3 k-mesh, spin-polarised) and 11 s (98 k-points) on 16 vCPUs (AMD EPYC).", "r²SCAN relaxation (35 atoms, 3×3×3 k-mesh, 6 steps): 9 s on 16 vCPUs (AMD EPYC).", "r²SCAN single point with band energies, 2 runs (35 atoms, 3×3×3 k-mesh): 12 s (bands at 10 k-points) and 14 s (bands at 44 k-points) on 16 vCPUs (AMD EPYC).", "Together these used 15 vCPU-minutes."]}}